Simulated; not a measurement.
{"formula": "Y8Ge5Sb", "space_group": "I-4", "property": "magnetic moments under pressure", "method": {"name": "r²SCAN, from cells of slightly less and more volume with the shape and atoms relaxed, at 0 K", "program": "dft", "known_error": "In our tests of r²SCAN on three strongly magnetic metals, the net moment's fall with pressure was within 12% of the measured one in two of them, but three times too small in YFe₂, and in 29 crystals whose d ln m/d ln V was 1 or more, another meta-GGA found no magnetic order in half, and typically differed by a factor of two in the rest."}, "notes": ["The values leave out spin–orbit coupling."], "caution": "The crystal's structure or ground state is in some doubt; see the notes after the results.", "values": {"log_moment_slope_with_log_volume": 4.55, "hydrostatic_bulk_modulus_GPa": 69.8}, "structure": {"cell": {"a": 8.946, "c": 8.841}, "sites": [["Y", "8g", 0.0645, 0.3123, 0.9366], ["Y", "8g", 0.0685, 0.1733, 0.3133], ["Ge", "2a", 0, 0, 0], ["Ge", "8g", 0.129, 0.2502, 0.6244], ["Sb", "2c", 0, 0.5, 0.25]], "relaxed_in": "r²SCAN", "starting_structure": "a calculated one from the Alexandria database"}, "ground_state": {"method": "r²SCAN", "program": "dft", "energy_above_hull_meV_per_atom": 19, "magnetic_order": "ferromagnetic", "kind_of_order_is_decided_in_this_method": false}, "notes_on_the_results": {"notes": ["With 2% less and more volume (steps of 0.02 in ln V), and the shape and atoms relaxed, in the same magnetic order, the pressure changes by +1.46 and −1.33 GPa, which is a bulk modulus of 69.8 GPa. Each 1% of volume changes a by 0.35% and c by 0.30%.", "The integral of the spin density's size, which is 0.07 μB per atom, changes by −9.91% when squeezed and by +8.28% when stretched, so d ln m/d ln V is 4.55. The net moment changes by −0.071 and +0.060 μB per formula unit.", "The remaining notes are on the crystal's structure and ground state.", "The magnetic order is undecided, since no order with opposed spins was tried. DFT often gives a metal weak moments that the real one lacks, so this one's may not be real."]}, "run_times": {"this_property": ["r²SCAN relaxation in a fixed cell, 5 runs (14 atoms, 256 k-points, spin-polarised): from 80 s (2 steps) to 2.6 min (4 steps) on 16 vCPUs (Intel Xeon), summing to 9.3 min."]}}